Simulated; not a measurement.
{"formula": "MnFe2Co", "space_group": "I4/mmm", "property": "Bader charges", "method": {"name": "r²SCAN, with Bader's analysis of the density", "program": "our DFT code", "known_error": "In our tests on over 100 crystals, our DFT code's and VASP's mean charges of an element differed by 0.01 e in the median, and by about 0.3 e at most, in perchlorates, where our DFT code's match a calculation with all the electrons."}, "notes": ["A Bader charge is not an oxidation state: in a salt it's usually smaller, and in an alloy it also counts how the atoms share the space.", "Our own script averages the atoms' charges, and gives any maximum of the density on a bond between two like atoms of a non-metal or metalloid to those atoms.", "Electrons between the atoms, as in an electride, count as an atom's unless the density has a maximum there.", "The remaining notes are on the crystal's structure and ground state.", "r²SCAN puts the magnetic metals Cr, Fe and Co too low in energy beside many of their compounds, so one that has been made can seem unstable, most of all where that element is among its competing phases.", "r²SCAN can give a metal moments that are too large, or that the real one lacks, and can choose the wrong order."], "values": {"mean_charges_e": {"Mn": 0.43, "Fe": -0.01, "Co": -0.41}, "mean_basin_volumes_Å3": {"Mn": 11.0, "Fe": 11.8, "Co": 12.5}}, "structure": {"cell": {"a": 3.59, "c": 7.286}, "sites": [["Mn", "2a", 0, 0, 0], ["Fe", "4d", 0, 0.5, 0.25], ["Co", "2b", 0, 0, 0.5]], "relaxed_in": "r²SCAN", "starting_structure": "a calculated one from the Alexandria database"}, "ground_state": {"method": "r²SCAN", "program": "our DFT code", "energy_above_hull_meV_per_atom": 195, "magnetic_order": "ferrimagnetic"}, "run_times": {"this_property": ["Our DFT code, r²SCAN single point with Bader charges (4 atoms, 4,500 k-points, spin-polarised): 80 s on 4 vCPUs (AMD EPYC)."]}}